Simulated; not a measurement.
{"film": "amorphous In–Ga–Zn oxide (In:Ga:Zn = 1:3:6)", "defect": "one added F", "series": "Added F atoms in amorphous In–Ga–Zn oxide (In:Ga:Zn = 1:3:6), from site to site", "method": "Plane-wave PAW DFT in our DFT code, at the one k-point (¼, ¼, ¼) and at the film's own fixed lattice. r²SCAN found the structures, with the middle of a smooth cutoff at 330 eV in the searches and then at 540 eV. HSE06, DD-PBE0 and HISS are single points at those structures, at 510 eV. DD-PBE0 has 1/ε∞ = 0.288 of exact exchange, by the film's calculated ε∞, and HISS is a double range-separated hybrid. An even number of electrons was relaxed without spin, and then tested for a lower magnetic state in r²SCAN, but not in the hybrids. \"HSE06, relaxed\" is no single point, but has each structure converged again in HSE06. At each charge DFT relaxed starting structures about the site. Where a first round of those gave a form of the wanted sort, with an even number of electrons, a learned potential proposed more. The lowest form of that sort was taken, which needn't be the lowest in the cell. Where hops were searched, it then settled, step by step, into any lower minimum that it reaches with its charge kept, either over less than 0.2 eV or, if that minimum is no hop away, by a way no higher than its lowest hop. The film wasn't annealed about it. Only the ion F⁻ was searched, between the film's atoms or in the place of an O that it pushes out. The first starts lay within about 3.5 Å of the chosen O, and were followed wherever they relaxed to. A formation energy has the Fermi level at the same method's conduction edge, counts F from ½F₂ at rest, and has Kumagai and Oba's correction for a charge's images. The edges are from a 2×2×2 mesh through Γ. Electrons that spread over more than a quarter of the atoms are the band's, and give no value. Atoms' charges and spins, lengths and harmonic wavenumbers are r²SCAN's, the last with all but the defect's own atoms held. A free energy adds the ideal gases, those atoms' modes and an O₂'s spin states, less the chosen O's three modes for each O of the film that those atoms include or replace, and no other change in the film's vibrations or edges. To see whether the glass itself had relaxed, each of r²SCAN's forms was undone and relaxed, which can miss a gain. A form one hop away wasn't, and may include one. It's the end of a hop that was recorded, and others may end lower. In, Ga and Zn count as bonded to O, F or N within 2.65, 2.35 and 2.5 Å, and to Cl within 0.35 more. Two anions are bonded within 2.1 Å, or 2.3 with Cl. A metal's count of O leaves out an added O₂. Its bond to O is broken or made if it passes that length by 0.15 Å on both sides. Coordinates are in Å from the middle of the defect's anions, or from the O that has most of a lone hole, as are a form's distances to the chosen site and to other forms. The film's change leaves out any atom that is added or taken out, with its bonds.", "film's_making": "The film is modelled by 8 cubic, periodic and stoichiometric cells of 154 atoms, with no surface and no hydrogen of their own. A learned potential cooled each from a melt, at 10 K/ps from 1,900 to 700 K, at no pressure. r²SCAN relaxed the cells to zero pressure, though a cube keeps a shear stress of about 1 GPa, and aged them: it put a vacancy (neutral, and +2) or a proton at each O, or a hydride beside each metal atom, relaxed, undid that and relaxed again, and kept any form that was over 0.04 eV lower with no O–O or metal–metal bond. A wider search can still find lower ones. A sputtered or ALD film isn't made so, and its structure may differ.", "known_errors": "At 30 sites of ten such defects in three compositions, r²SCAN's search was repeated with up to twice the starts and other random shakes. Of their 55 forms, 51 kept their energy within 0.05 eV. The other four differed by 0.3 to 0.5 eV (20 to 35% of r²SCAN's mean gap), two each way, so a search can miss a lower form. In cells four times as large, relaxed again in r²SCAN at the lower cutoff and with no new search, 55 formation energies moved by 0.13 eV, and 39 levels by 0.12 (root mean squares; both about 9% of that gap). Those of charged added O, of two holes and of two trapped electrons moved by up to 0.5. At the same structures, 16 r²SCAN levels differed in VASP by 0.04 eV, and 47 formation energies by 0.08 (root mean squares; 3 and 6% of that gap).", "lab_check": "No energy or level of this defect in an amorphous film was compared with a measurement, so those and their trends with composition are unchecked. In crystals, the enthalpies of making ZnF₂ and GaF₃ from their metals' oxides and F₂, with O₂ given off, were compared with measured ones, at 298 K and with r²SCAN's harmonic modes. HSE06's were 2.5% off (0.05 eV for each F; a root mean square), within our bar of 0.2 eV, r²SCAN's and DD-PBE0's 3%, and HISS's 6%. HSE06's gap of amorphous InGaZnO₄ is 21% under measured ones, and DD-PBE0's and HISS's are 8 to 9% over.", "cell": {"atoms": "In7 Ga21 Zn42 O84", "side_Å": 12.48, "film's_density_g/cm³": 5.44}, "site": "cell 8, site 103, an O that was chosen at random, apart from its cell's others", "cell's_gap_eV": {"r²SCAN": 1.4, "HSE06": 2.58, "DD-PBE0": 3.66, "HISS": 3.5, "HSE06, relaxed": 2.62}, "calculated_static_permittivity_in_the_correction": 11.7, "charges": [{"charge": "−1", "starting_structures": "45", "it_is": "a fluoride ion", "its_anions": [{"atom": "F", "its_metals_(and_how_many_O_each_has)": "Zn at 2.06 Å (4 O), Zn at 2.10 Å (4 O), Zn at 2.23 Å (4 O)", "Bader_charge_e": -0.81}], "from_the_chosen_site_Å": 5.19, "film's_change": {"furthest_move": "Zn by 0.17 Å"}, "atoms_within_3.5_Å_xyz": "F 0.00 0.00 0.00; Zn -1.22 -0.04 -1.66; Zn 1.95 0.76 0.13; Zn 0.97 -1.95 -0.45; Zn -0.44 0.40 2.45; O 1.29 1.23 1.98; O -0.01 -1.53 -2.19; O -2.65 0.65 -0.42; O 2.63 -1.03 0.10; O -1.95 -0.76 2.11; O 0.22 -2.87 1.11; O -0.73 1.67 -2.55; Zn -1.99 2.46 0.17; O 2.02 2.02 -1.40; O -1.29 2.24 2.09; O -0.30 3.31 -0.21; Ga 0.45 2.83 -1.81", "its_own_atoms'_wavenumbers_cm⁻¹": [357, 248, 187], "formation_energy_eV": {"r²SCAN": -3.6, "HSE06": -3.62, "DD-PBE0": -4.14, "HISS": -4.26, "HSE06, relaxed": -3.64}, "of_which_the_images'_correction_in_r²SCAN_eV": 0.13, "to_add_for_a_free_energy_eV": {"against": "1 bar of F₂", "100 °C": 0.32, "250 °C": 0.44}}], "note_on_the_runs": "A run of rough relaxations has up to four, with the time of all and the steps of the longest.", "run_times": ["rough r²SCAN relaxations of a search, in our DFT code, 13 runs (154 to 155 atoms): 61 to 1,111 s each on 4 vCPUs (AMD EPYC, Intel Xeon).", "relaxations with a learned potential, and not DFT (155 atoms): 6 s on one shared H100.", "r²SCAN relaxation and single point, in our DFT code (155 atoms): 230 s on 8 vCPUs (AMD EPYC).", "single points in HSE06, DD-PBE0, HISS, with the search for lower states, in our DFT code (155 atoms): 97 s on one H100.", "HSE06 relaxation and single point, in our DFT code (155 atoms): 35 s on one H100.", "r²SCAN force constants by finite differences, in our DFT code, 2 runs (154 to 155 atoms): 141 to 754 s each on 8 vCPUs (AMD EPYC, Intel Xeon).", "the molecule F₂ in each method, with its modes, in our DFT code (2 atoms): 238 s on 8 vCPUs (AMD EPYC 9755).", "rough r²SCAN relaxations of a search, in our DFT code (154 atoms): 61 s on 8 vCPUs (AMD EPYC).", "r²SCAN relaxation and single point, in our DFT code (154 atoms): 11 s on one H200.", "single points in HSE06, DD-PBE0, HISS, with the search for lower states, in our DFT code (154 atoms): 34 s on one H200.", "HSE06 relaxation and single point, in our DFT code (154 atoms): 21 s on one H200.", "single points in r²SCAN, HSE06, DD-PBE0, HISS, with the search for lower states, in our DFT code (154 atoms): 93 s on one H200.", "single points in HSE06, with the search for lower states, in our DFT code (154 atoms): 31 s on one H200."]}